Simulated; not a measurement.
{"formula": "Hf6ZrNb", "space_group": "Amm2", "property": "orbital make-up of the electronic states", "method": {"name": "r²SCAN, with Löwdin's projections of the states", "program": "our DFT code", "known_error": "In our tests on 61 crystals, our DFT code and VASP agreed within 0.05 eV on a centre and 1 point on a share nine times in ten, but another choice of orbitals often changes a share by 10 to 60% of itself, and typically moves a centre by 0.1 eV, or by 0.3 for an early metal's d and 0.7 for a metal's p."}, "notes": ["Our DFT code projects the states on free atoms' orbitals, made orthogonal by Löwdin's method, and our own script averages over energy, so counts and shares are approximate.", "A shell's centre is the mean energy of the middle 80% of its filled states, over all its element's atoms, and its marks are the means around their 10% and 90% points. Its count includes its share of the bonds, so a formally empty shell has one too.", "Energies are from the Fermi level, and states are counted down to −17 eV. A shell may have gaps between its marks, so its centre is a mean and needn't be a level. Weight in a distant band can pull a mark far out, and the centre too.", "Densities of states are of both spins, and are converged to about 5%, except beside narrow peaks and in dips. Those at the Fermi level are averaged over about 0.1 eV, so beside a steep edge they take in its tail.", "The rest of the states lies in shells that aren't named, such as most elements' outer s, or in no orbital, as between the atoms. Most metals' empty p shells aren't projected on, so their neighbours' counts and shares take in part of that weight.", "These states are calculated without spin–orbit coupling, which would split Hf 5d."], "structure": {"cell": {"a": 4.699, "b": 7.892, "c": 9.443}, "sites": [["Hf", "2a", 0, 0, 0], ["Hf", "2a", 0, 0, 0.4436], ["Hf", "4d", 0, 0.2129, 0.7139], ["Hf", "4e", 0.5, 0.2208, 0.9396], ["Zr", "2b", 0.5, 0, 0.2117], ["Nb", "2b", 0.5, 0, 0.6557]], "relaxed_in": "r²SCAN", "starting_structure": "a calculated one from the Alexandria database"}, "values": {"filled_shells": {"Hf 5d": {"electrons_per_atom": 3.0, "centre_eV": -1.55, "lower_mark_eV": -3.2, "upper_mark_eV": -0.3}, "Zr 4d": {"electrons_per_atom": 3.1, "centre_eV": -1.48, "lower_mark_eV": -3.2, "upper_mark_eV": -0.3}, "Nb 4d": {"electrons_per_atom": 4.5, "centre_eV": -1.48, "lower_mark_eV": -3.2, "upper_mark_eV": -0.4}}, "states_at_the_fermi_level_per_eV_per_atom": 0.85, "mean_states_per_eV_per_atom_in_ranges_from_the_fermi_level": {"−1.5 to 0 eV": 1.25, "−0.3 to 0 eV": 1.04, "0 to 0.3 eV": 0.87, "0 to 1.5 eV": 1.08}, "shares_at_the_fermi_level_percent": {"Hf 5d": 59, "Nb 4d": 14, "Zr 4d": 12, "the rest": 15}, "states_at_the_fermi_level_per_eV_per_atom_of_its_element": {"Hf 5d": 0.68, "Zr 4d": 0.81, "Nb 4d": 0.97}}, "ground_state": {"method": "r²SCAN", "program": "our DFT code", "energy_above_hull_meV_per_atom": 85, "magnetic_order": "none"}, "notes_on_the_results": {"notes": ["Within 1.5 eV of the Fermi level the density of states, per eV and atom and averaged over about 0.1 eV, is highest (1.46) at −0.85 eV. Within 1.5 eV of the Fermi level it is lowest (0.81) at +0.10 eV."]}, "run_times": {"this_property": ["Our DFT code, r²SCAN single point with density of states (8 atoms, 288 k-points, 1,694-point k-mesh for the density of states): 2.5 min on 16 vCPUs (Intel Xeon)."]}}